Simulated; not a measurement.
{"property": "binding energies and charge levels of a defect pair", "host": "zircon, ZrSiO₄", "formula": "ZrSiO4", "space_group": "I4_1/amd", "defect": "F on a site of O next to an interstitial H", "symbol": "F_O–H_i", "method": "The defects' values and the gaps are calculated by DFT, and not measured. The main ones are the hybrid HSE06's, with PBE0's and r²SCAN's beside them where those were obtained. The program is the DFT code, a plane-wave PAW code, at 420 eV, with one mean-value k-point in each supercell. In every functional the cell is held at r²SCAN's lattice, and the host's sites and the distances between them are r²SCAN's. At each charge r²SCAN relaxed many starts in the small cell (sites, bonds made or broken, spins and random moves), and the best of those in the main cell. HSE06 then relaxed the best few at the charges that might be stable, with further starts where a carrier might settle on one atom. PBE0, whose gap is wider, relaxed HSE06's lowest states again. Charged cells have Kumagai and Oba's correction (Phys. Rev. B 89, 195205), by our own code, with the static permittivity. Band edges are the perfect crystal's in the same functional, a hybrid's from a coarse mesh plus r²SCAN's change to a fine one, and they aren't shifted to the measured gap. As a check of the size, r²SCAN's lowest structures were relaxed again in the large cell. There is no spin–orbit coupling, dispersion term or vibrational energy. Each run's spin is collinear and fixed. Open shells with no net spin were tried only on dangling bonds in a covalent crystal, or where some moments had turned over by themselves. Holes on separate anions were mostly tried only with parallel spins, so their net spin is undecided.", "known_error": "Against 60 measured levels of pairs, most of them in Si and none a deep one in an oxide, this method's HSE06 missed by 0.09 eV on average and by at most 0.42, so close levels or spins may be in the wrong order, and 14 of the 60 came out metastable or at or beyond a band's edge. Against 18 measured binding energies HSE06 missed by 0.21 eV on average and by at most 0.74, nearly always binding too strongly. Other functionals' values weren't checked against measurements. Levels in wide-gap oxides and nitrides are probably less sure, since they move with the share of exact exchange. The large cell moved about 95% of r²SCAN's levels and bindings by 0.09 eV or less, though it tends to move a layered host's further. Searching 61 defects again, with three times the random moves, found a lower state in HSE06 for 5 of them, by 0.2 to 0.5 eV, and at 7 of 183 stable charges.", "definitions": "The two parts are nearest neighbours of their kinds of site, and an interstitial lies beside its partner or on an atom beside it. A binding energy is the separate parts' energy less the pair's, so it's positive where they attract. At a fixed charge the parts share it in the cheapest way that their counted states allow, which may leave a hole (h⁺) or an electron (e⁻) to the crystal. At a given Fermi level each has its own stable charge, and electrons come and go at that level. A neutral defect is the lowest of its neutral state and its charged ones with their carriers given to the crystal, at the band's edge or self-trapped. Each charge has the lowest sites, shape and spin that were found for it, so a level may join states on unlike sites. Levels are thermodynamic. Stable charges, structures and unlabelled values are HSE06's. A level at or just beyond an edge is of a localised state, and may lie inside the real gap, above all where HSE06's is too narrow. Another functional's values are for the same charges, from its own valence band, and may lie outside its own gap. They're left out where no such state was obtained in it, or its lowest isn't counted. A state isn't counted if a carrier has over 30% of its weight spread on the far half of the atoms, so shallow, hydrogen-like levels are missing, and such a donor or acceptor shows as charged across the gap. Nor is one in which the host breaks down at an extreme charge, by joining its anions with more holes than the parts bring or by further atoms leaving their sites, though most that have a milder charge's shape do count, as do most pairs with v_O at +2. Such states weren't searched in full. A state's energy is its cell's less the perfect cell's, with its electrons exchanged at the valence band's top and no reservoir for its atoms. Its nearest atoms are in Å from its middle. An atom's moment is the spin in its share of the cell, which can be a neighbour's dangling bond's. A small v is a vacancy.", "notes_with_values_in_HSE06_unless_they_name_another_method": ["Some of these results are doubtful; see the notes after them."], "band_gap_eV": {"HSE06": 6.45, "PBE0": 7.23, "r2SCAN": 5.24}, "binding_energies": {"at_fixed_charge": [{"reaction": "F_O(+1) + H_i(+1) → F_O–H_i(+2)", "binding_eV": {"HSE06": -0.23, "PBE0": -0.23, "r2SCAN": -0.24, "r2SCAN_in_the_large_cell": -0.26}}, {"reaction": "F_O(+1) + H_i(-1) → F_O–H_i(0)", "binding_eV": {"HSE06": 1.29, "PBE0": 1.31, "r2SCAN": 1.32, "r2SCAN_in_the_large_cell": 1.34}}, {"reaction": "F_O(0) + H_i(-1) → F_O–H_i(-1)", "binding_eV": {"HSE06": 1.07, "PBE0": 1.09, "r2SCAN": 1.14, "r2SCAN_in_the_large_cell": 1.14}}, {"reaction": "F_O(-1) + H_i(-1) → F_O–H_i(-2)", "binding_eV": {"HSE06": -0.07, "PBE0": -0.06, "r2SCAN": 0.04, "r2SCAN_in_the_large_cell": 0.03}}], "by_fermi_level_in_HSE06": [{"fermi_level": "the valence band's top", "reaction": "F_O(+1) + H_i(+1) → F_O–H_i(+2)", "binding_eV": {"HSE06": -0.23}}, {"fermi_level": "mid-gap", "reaction": "F_O(+1) + H_i(+1) → F_O–H_i(+2)", "binding_eV": {"HSE06": -0.23}}, {"fermi_level": "the host's own trapped electron's", "reaction": "F_O(-1) + H_i(-1) → F_O–H_i(-2)", "binding_eV": {"HSE06": -0.07}}], "between_neutral_defects_in_HSE06": {"binding_eV": {"HSE06": 3.44}, "with_their_carriers_in_the_crystal": []}}, "stable_charges_in_HSE06": [2, 0, -1, -2], "charge_transition_levels": [{"transition": "(+2/0)", "above_valence_band_eV": {"HSE06": 3.96, "PBE0": 4.35, "r2SCAN": 3.07, "r2SCAN_in_the_large_cell": 3.05}, "below_conduction_band_in_HSE06_eV": 2.49}, {"transition": "(0/-1)", "above_valence_band_eV": {"HSE06": 6.0, "PBE0": 6.4, "r2SCAN": 5.18, "r2SCAN_in_the_large_cell": 5.19}, "below_conduction_band_in_HSE06_eV": 0.45}, {"transition": "(-1/-2)", "above_valence_band_eV": {"HSE06": 6.19, "PBE0": 6.59, "r2SCAN": 5.33, "r2SCAN_in_the_large_cell": 5.34}, "below_conduction_band_in_HSE06_eV": 0.27}], "levels_of_metastable_charges_between": [{"transition": "(+2/+1)", "above_valence_band_eV": {"HSE06": 5.47, "r2SCAN": 4.56}, "below_conduction_band_in_HSE06_eV": 0.98}, {"transition": "(+1/0)", "above_valence_band_eV": {"HSE06": 2.45, "r2SCAN": 1.57}, "below_conduction_band_in_HSE06_eV": 4.0}], "parts_alone": {"F_O": {"stable_charges_in_HSE06": [1, -1], "charge_transition_levels": [{"transition": "(+1/-1)", "above_valence_band_eV": {"HSE06": 5.41, "PBE0": 5.81, "r2SCAN": 4.61, "r2SCAN_in_the_large_cell": 4.61}, "below_conduction_band_in_HSE06_eV": 1.04}], "levels_of_metastable_charges_between": [{"transition": "(+1/0)", "above_valence_band_eV": {"HSE06": 5.78, "PBE0": 6.17, "r2SCAN": 4.99, "r2SCAN_in_the_large_cell": 4.99}, "below_conduction_band_in_HSE06_eV": 0.68}, {"transition": "(0/-1)", "above_valence_band_eV": {"HSE06": 5.05, "PBE0": 5.45, "r2SCAN": 4.23, "r2SCAN_in_the_large_cell": 4.23}, "below_conduction_band_in_HSE06_eV": 1.4}]}, "H_i": {"stable_charges_in_HSE06": [1, -1], "charge_transition_levels": [{"transition": "(+1/-1)", "above_valence_band_eV": {"HSE06": 4.72, "PBE0": 5.12, "r2SCAN": 3.85, "r2SCAN_in_the_large_cell": 3.85}, "below_conduction_band_in_HSE06_eV": 1.73}], "levels_of_metastable_charges_between": [{"transition": "(+1/0)", "above_valence_band_eV": {"HSE06": 5.81, "r2SCAN": 5.03}, "below_conduction_band_in_HSE06_eV": 0.64}, {"transition": "(0/-1)", "above_valence_band_eV": {"HSE06": 3.63, "r2SCAN": 2.67}, "below_conduction_band_in_HSE06_eV": 2.82}]}}, "states": [{"method": "HSE06", "charge": 2, "stable_for_fermi_levels_eV": [0.0, 3.96], "net_spin_μB": 0, "structure": "One F lies on a 3-fold site of O, with 1 Si at 1.67 Å and 2 Zr at 2.37 to 2.60 Å. One H lies between the sites, with 1 O at 0.98 Å. Those two atoms are 2.92 Å apart.", "energy_eV": {"HSE06": -262.229}, "of_which_Kumagai_Oba_correction_eV": 0.512, "nearest_atoms": ["F 0.62 0.37 1.27", "H -0.62 -0.37 -1.27", "O 0.36 -0.50 -1.25", "Si 0.62 1.71 2.27", "O -2.56 -0.51 -1.82", "Si 0.60 -1.83 -2.32", "O -1.45 -1.75 0.30", "O -1.40 1.55 -0.34", "Zr 0.61 -1.95 0.80", "O 0.63 2.80 1.10", "O -0.59 1.64 -2.71", "O -0.61 -1.80 -3.37", "Si -2.69 -1.75 -0.77", "Zr 0.64 1.82 -0.89", "O 1.84 1.61 3.29", "O -0.61 1.61 3.28", "O 1.81 -1.75 2.62", "O -0.59 -1.75 2.63", "O 2.65 1.55 -0.34", "O 0.63 -2.96 -1.18"], "next_state_found": {"method": "HSE06", "higher_by_eV": {"HSE06": 0.07}, "net_spin_μB": 0, "structure": "One F lies on a 3-fold site of O, with 1 Si at 1.68 Å and 2 Zr at 2.32 to 2.65 Å. One H lies between the sites, with 1 O at 0.99 Å. Those two atoms are 3.88 Å apart."}}, {"method": "HSE06", "charge": 1, "stable_for_fermi_levels_eV": null, "net_spin_μB": 1, "structure": "One F lies on a 3-fold site of O, with 1 Si at 1.65 Å and 2 Zr at 2.36 to 2.55 Å. One H lies between the sites, with 1 O at 0.98 Å. Those two atoms are 2.96 Å apart. Its largest moments, in μB, are 0.72 on Zr.", "energy_eV": {"HSE06": -256.76}, "of_which_Kumagai_Oba_correction_eV": 0.137}, {"method": "HSE06", "charge": 0, "stable_for_fermi_levels_eV": [3.96, 6.0], "net_spin_μB": 0, "structure": "One H lies between the sites, with 1 Si at 1.46 Å. One F lies 0.74 Å from a 3-fold site of O, with 1 H at 2.02 Å, 1 Si at 2.15 Å, 2 Zr at 2.18 to 2.24 Å and 7 O at 2.35 to 2.77 Å. Those two atoms are 2.02 Å apart.", "energy_eV": {"HSE06": -254.309}, "of_which_Kumagai_Oba_correction_eV": 0, "nearest_atoms": ["H -0.86 0.10 0.52", "F 0.86 -0.10 -0.52", "Si -0.02 1.22 0.93", "Zr 0.21 -2.17 -0.69", "O -1.08 1.60 2.13", "Zr 0.23 1.21 -2.21", "O -3.16 0.00 0.45", "O 0.14 -0.90 -2.61", "O -1.02 -2.14 1.23", "O 2.34 1.32 -1.82", "O 0.14 2.32 -0.27", "O 2.29 -2.21 -1.10", "O -1.88 1.15 -1.73", "O 1.39 -2.10 1.24", "O 1.30 1.14 1.90", "Si -3.11 1.20 -0.65", "O 3.48 -0.01 0.38", "O -1.90 -2.08 -1.08", "Si 3.49 1.22 -0.68"], "next_state_found": {"method": "HSE06", "higher_by_eV": {"HSE06": 0.21}, "net_spin_μB": 0, "structure": "One H lies between the sites, with 2 Si at 1.46 to 1.68 Å. One F lies on a 3-fold site of O, with 1 Si at 1.88 Å, 2 Zr at 2.29 to 2.45 Å and 1 O at 2.34 Å. Those two atoms are 3.33 Å apart."}}, {"method": "HSE06", "charge": -1, "stable_for_fermi_levels_eV": [6.0, 6.19], "net_spin_μB": 1, "structure": "One H lies between the sites, with 1 Si at 1.47 Å. One F lies 0.80 Å from a 3-fold site of O, with 1 Si at 1.96 Å, 1 H at 2.03 Å, 2 Zr at 2.25 to 2.30 Å and 3 O at 2.38 to 2.49 Å. Those two atoms are 2.03 Å apart. Its largest moments, in μB, are 0.69 on Zr.", "energy_eV": {"HSE06": -248.308}, "of_which_Kumagai_Oba_correction_eV": 0.105, "nearest_atoms": ["H 0.91 0.01 -0.44", "F -0.91 -0.01 0.44", "Si 0.02 1.10 -0.87", "O 1.10 1.48 -2.09", "Zr -0.20 1.16 2.22", "O 3.21 -0.05 -0.43", "Zr -0.19 -2.18 0.68", "O -2.32 1.29 1.85", "O 1.10 -2.21 -1.29", "O -0.09 2.29 0.28", "O -0.13 -0.91 2.63", "O -1.27 1.08 -1.90", "O 1.92 1.10 1.75", "O -2.34 -2.19 1.08", "O -3.48 -0.05 -0.38", "Si 3.14 1.14 0.66", "O -1.37 -2.16 -1.27", "Si -3.47 1.17 0.69", "O 2.01 -2.18 1.07"], "next_state_found": {"method": "HSE06", "higher_by_eV": {"HSE06": 0.24}, "net_spin_μB": 1, "structure": "One H lies between the sites, with 2 Si at 1.47 to 1.67 Å. One F lies on a 3-fold site of O, with 1 Si at 1.79 Å, 1 O at 2.30 Å and 2 Zr at 2.35 to 2.43 Å. Those two atoms are 3.24 Å apart. Its largest moments, in μB, are 0.73 on Zr."}}, {"method": "HSE06", "charge": -2, "stable_for_fermi_levels_eV": [6.19, 6.45], "net_spin_μB": 0, "structure": "One H lies between the sites, with 2 Zr at 1.90 to 2.01 Å, 1 Si at 1.99 Å, 1 O at 2.11 Å and 1 F at 2.12 Å. One F lies between the sites, with 2 Zr at 2.08 to 2.17 Å, 1 H at 2.12 Å, 5 O at 2.20 to 2.56 Å and 2 Si at 2.25 to 2.47 Å. A 3-fold site of O is empty, 1.03 Å from the H and 1.33 Å from the F. Those two atoms are 2.12 Å apart. Of the host's other atoms, these have drawn together: Zr–Si from 3.63 to 2.82 Å.", "energy_eV": {"HSE06": -242.122}, "of_which_Kumagai_Oba_correction_eV": 0.44, "nearest_atoms": ["H -1.01 0.03 -0.16", "F 1.11 -0.02 -0.18", "Si -0.18 0.83 1.46", "Zr -0.15 -1.64 0.11", "Zr -0.09 1.14 -1.56", "O -2.28 1.33 -1.24", "O -0.13 2.15 0.36", "O 2.14 1.57 -1.30", "O -0.12 -0.93 -2.07", "O 2.00 -2.24 -0.45", "O 3.28 0.02 0.97", "O -2.22 -2.09 -0.46", "Si 3.23 1.26 -0.12", "O -3.39 0.00 0.98", "Si -3.43 1.23 -0.09", "O 1.09 1.16 2.54", "O -1.36 1.24 2.58", "O 1.14 -2.11 1.92", "O -1.38 -2.17 1.93"], "next_state_found": {"method": "HSE06", "higher_by_eV": {"HSE06": 0.2}, "net_spin_μB": 0, "structure": "One Si lies between the sites, with 3 O at 1.63 to 1.66 Å and 1 Si at 2.31 Å. One H lies between the sites, with 2 Zr at 1.96 to 2.05 Å, 1 F at 2.02 Å and 3 O at 2.20 to 2.28 Å. One F lies 0.92 Å from a 3-fold site of O, with 1 H at 2.02 Å, 2 Zr at 2.08 to 2.28 Å and 6 O at 2.40 to 2.62 Å. A 4-fold site of Si is empty, 1.06 Å from the Si, 2.48 Å from the H and 1.98 Å from the F."}}], "search": {"charges_tried": [-4, -3, -2, -1, 0, 1, 2], "r2SCAN_relaxations_in_the_small_cell": 585, "r2SCAN_relaxations_in_the_main_cell": 49, "HSE06_relaxations": 24}, "host_crystal": {"lattice": "relaxed in r²SCAN", "primitive_cell_Å": ["3.3118 3.3118 2.9941", "-3.3118 -3.3118 2.9941", "3.3118 -3.3118 -2.9941"], "atoms_Å": ["Zr 0.0000 -1.6559 0.7485", "Zr 3.3118 -1.6559 2.2456", "Si 3.3118 -1.6559 -0.7485", "Si 0.0000 -1.6559 3.7426", "O 3.3118 -2.8747 -1.8211", "O 0.0000 -0.4371 4.8152", "O 1.2188 -1.6559 2.6700", "O 2.0930 -1.6559 0.3241", "O 0.0000 -3.7489 1.1729", "O 3.3118 0.4371 1.8211", "O -1.2188 -1.6559 2.6700", "O 4.5306 -1.6559 0.3241"], "static_permittivity_in_r2SCAN_xx_yy_zz": [12.6, 12.6, 11.9], "supercells": {"small": {"atoms": 96, "nearest_image_Å": 11.1}, "main": {"atoms": 180, "nearest_image_Å": 13.8, "matrix": [[-3, -2, -2], [2, 0, -1], [0, -1, 2]], "k_point": [0.23, -0.23, -0.25]}, "large": {"atoms": 360, "nearest_image_Å": 16}}}, "notes_on_the_results": {"notes_with_values_in_HSE06_unless_they_name_another_method": ["F_O(-1) has more of the host's atoms off their sites than at +1, so its further carriers may be held by the rearranged host as much as by the defect.", "In HSE06 the host traps an electron by itself, 0.09 eV from the band's edge, so a further one that a defect holds no more than 0.05 eV deeper isn't counted."]}, "run_times": ["search of many r²SCAN relaxations, four at a time, in the small cell, 11 runs (96 to 97 atoms): 1,085 to 5,094 s each on 16 vCPUs (AMD EPYC, Intel Xeon).", "r²SCAN relaxation, in the main cell, 50 runs: 53 to 463 s each on 8 vCPUs (AMD EPYC, Intel Xeon).", "HSE06 band edges, in the primitive cell (12 atoms): 13 s on 32 vCPUs (AMD EPYC).", "r²SCAN band edges, in the primitive cell, 2 runs (12 atoms): 6 to 14 s each on 32 vCPUs (AMD EPYC).", "HSE06 relaxation, in the main cell, 25 runs: 6 to 30 s each on one H100.", "r²SCAN relaxation, in the large cell, 6 runs: 5 to 16 s each on one H100.", "PBE0 relaxation, in the main cell, 6 runs: 6 to 10 s each on one H100.", "PBE0 band edges, in the primitive cell (12 atoms): 22 s on 32 vCPUs (AMD EPYC)."]}